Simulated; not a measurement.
{"formula": "Y3ScO", "space_group": "Pm-3m", "property": "core-level binding energy in X-ray photoemission", "of": {"line": "O 1s"}, "method": {"name": "HSE06 without the valence electrons' spin–orbit coupling, with a core electron lifted to the Fermi level on one atom in a supercell of 40 atoms, and the valence electrons relaxed (ΔSCF)", "program": "dft", "known_error": "In our tests without moments, this calculation in HSE06 missed 25 measured lines of B to Ti by 0.45 eV on average, mostly on the low side."}, "notes": ["The spins were started in the crystal's antiferromagnetic order.", "The energies are the calculation's own, with no measured line to set their scale. In the supercell, the DFT code's search for a lower state of the electrons was off. Satellites, vibrations and surfaces are left out.", "The remaining notes are on the crystal's structure and ground state.", "r²SCAN can give a metal moments that are too large, or that the real one lacks, and can choose the wrong order."], "caution": "Some of these results are doubtful; see the notes after them.", "values": {"binding_energy_from_the_fermi_level_eV": null, "counted_from": "the Fermi level"}, "structure": {"cell": {"a": 4.896}, "sites": [["Y", "3c", 0, 0.5, 0.5], ["Sc", "1a", 0, 0, 0], ["O", "1b", 0.5, 0.5, 0.5]], "relaxed_in": "r²SCAN", "starting_structure": "a calculated one from the Alexandria database"}, "ground_state": {"method": "r²SCAN", "program": "dft", "energy_above_hull_meV_per_atom": 97, "magnetic_order": "antiferromagnetic"}, "notes_on_the_results": {"notes": ["Without any hole, the electrons ended with other moments in HSE06, and so not in the crystal's own state. These numbers are that other state's, and aren't counted as this crystal's values.", "These are the figures that aren't counted. O 529.99 eV. The same calculation in plain r²SCAN gives 530.67 eV. Part of that difference is the core's own, and alike in all of the element's crystals.", "The DFT code warns that with the hole the electrons may not have ended in the intended state or in the lowest, so that energy is less sure.", "The remaining notes are on the crystal's structure and ground state.", "In its magnetic order, a distortion strains the crystal by up to 1.4%, which is averaged out in the structure that is given."]}, "run_times": {"this_property": ["HSE06 single point (10 atoms, 128 k-points, spin-polarised): 84 s on 16 vCPUs (AMD EPYC).", "HSE06 ΔSCF core-level binding energy from a ground state and a core-hole run (40 atoms, 32 k-points, spin-polarised): 2.1 h on 32 vCPUs (Intel Xeon).", "r²SCAN single point (10 atoms, 128 k-points, spin-polarised): 28 s on 4 vCPUs (Intel Xeon).", "r²SCAN ΔSCF core-level binding energy from a ground state and a core-hole run (40 atoms, 32 k-points, spin-polarised): 5.2 min on 16 vCPUs (Intel Xeon).", "Together these used 68 vCPU-hours."]}}